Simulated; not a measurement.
{"series": "A molecule breaks one of a surface atom's bonds (the etchant: F₂; the proton's relay: none; the atom's end groups: F₂; the atom's bonds to the solid: 2; the earlier steps: 1 × HF; the kind of bond: one to the solid)", "what_changes": "the surface and its site, and where an atom has unlike bonds the one that breaks", "about": "These values are gathered from the members' own records, and the series may have further members that aren't given here. A pair of members is compared in the methods that have both. The methods disagree on it if two put it in opposite orders, each by more than any stated margin, and it's otherwise too close to tell if one is within that margin. Signs are counted likewise. A percentage is null where the mean size is within the margin. Agreement between methods doesn't show that they're right.", "quantities": [{"quantity": "the reaction energy, in eV", "methods_and_checks": ["Plane-wave PAW DFT on slabs in the DFT code, with no zero-point terms. A learned potential proposed the structures, r²SCAN+rVV10 converged them, and any other method is a single point on those. Where 17 saddles from the same search were set against experiments, mostly for small molecules on silicon and metals, r²SCAN+rVV10's energy from the gas was off by 0.38 eV on average (70% of their mean size), and too low in 16. Against seven measured activation energies of eliminations from silanes, halodisilanes and germanes in the gas, r²SCAN+rVV10 with zero-point terms was off by 0.18 eV on average (8%), and missed our mark on the changes between like reactions (0.28 eV off, or about 100% of their mean size). On those molecules ωB97M-V (7%) and CCSD(T) (5%) met our marks. The highest step of one atom's removal didn't predict the measured activation energies of eight whole etches of Si and SiO₂, and missed our mark. Three of those, all by halogens or their atoms, had a stage for which no path to a stable product was found, and the other five were off by 0.8 eV on average (about 80%). RPBE has no dispersion term, so can put a state that dispersion binds, as it does a large adsorbed molecule, far too high. The methods' agreement is therefore also counted without it."], "members": [{"member": "Si(100)-(2×1), with one H on each dimer atom; site 1; (*Si)₂SiF₂; bond to *Si (a back bond)", "note": "Its own record lists a doubt. A search for the etchant's first reaction there has a record of its own.", "r²SCAN+rVV10": -7.9, "HSE06-D3(BJ)": -7.6, "rev-vdW-DF2": -7.43, "RPBE": -6.77, "ωB97M-V": -8.01}, {"member": "Si(111), with one H on each top Si atom; site 1; (*Si)₂SiF₂; bond to *Si (a back bond)", "note": "Its own record lists a doubt. A search for the etchant's first reaction there has a record of its own. It's to the lowest product found.", "r²SCAN+rVV10": -7.61, "HSE06-D3(BJ)": -7.32, "rev-vdW-DF2": -7.15, "RPBE": -6.52, "ωB97M-V": -7.75}, {"member": "β-Si₃N₄(0001) with 6.0 NH₂ and 6.0 NH per nm²; site 1; (*N)₂SiF₂; bond to *N (a back bond)", "note": "Its own record lists a doubt. A search for the etchant's first reaction there has a record of its own.", "r²SCAN+rVV10": -3.33, "HSE06-D3(BJ)": -2.94, "rev-vdW-DF2": -3.1, "RPBE": -2.36, "ωB97M-V": -3.27}], "agreement": {"margin": 0.03, "all methods but RPBE": {"on_each_member's_sign": {"agree": 3, "disagree": 0}, "on_each_pair's_order": {"agree": 3, "disagree": 0}}, "all methods": {"on_each_member's_sign": {"agree": 3, "disagree": 0}, "on_each_pair's_order": {"agree": 3, "disagree": 0}}, "HSE06-D3(BJ) against r²SCAN+rVV10": {"on_each_member's_sign": {"agree": 3, "disagree": 0}, "on_each_pair's_order": {"agree": 3, "disagree": 0}, "mean_difference": 0.327, "mean_absolute_difference_as_percent_of_the_mean_size": 5.2, "mean_absolute_difference_in_changes_between_members_as_percent_of_their_mean_size": 2.2}, "rev-vdW-DF2 against r²SCAN+rVV10": {"on_each_member's_sign": {"agree": 3, "disagree": 0}, "on_each_pair's_order": {"agree": 3, "disagree": 0}, "mean_difference": 0.387, "mean_absolute_difference_as_percent_of_the_mean_size": 6.2, "mean_absolute_difference_in_changes_between_members_as_percent_of_their_mean_size": 5.3}, "ωB97M-V against r²SCAN+rVV10": {"on_each_member's_sign": {"agree": 3, "disagree": 0}, "on_each_pair's_order": {"agree": 3, "disagree": 0}, "mean_difference": -0.0633, "mean_absolute_difference_as_percent_of_the_mean_size": 1.6, "mean_absolute_difference_in_changes_between_members_as_percent_of_their_mean_size": 4.4}, "RPBE against r²SCAN+rVV10": {"on_each_member's_sign": {"agree": 3, "disagree": 0}, "on_each_pair's_order": {"agree": 3, "disagree": 0}, "mean_difference": 1.06, "mean_absolute_difference_as_percent_of_the_mean_size": 16.9, "mean_absolute_difference_in_changes_between_members_as_percent_of_their_mean_size": 3.5}}}]}